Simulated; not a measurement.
{"formula": "Tb3Si2S8I", "space_group": "C2/c", "property": "Bader charges", "method": {"name": "r²SCAN, with Bader's analysis of the density", "program": "our DFT code", "known_error": "In our tests on ten compounds of lanthanides with 4f in the core, our DFT code's charge on the lanthanide was 0.03 to 0.08 e higher than VASP's, and no other element's differed by more."}, "notes": ["A Bader charge is not an oxidation state: in a salt it's usually smaller, and in an alloy it also counts how the atoms share the space.", "Our own script averages the atoms' charges, and gives any maximum of the density on a bond between two like atoms of a non-metal or metalloid to those atoms.", "The values leave out spin–orbit coupling.", "The remaining notes are on the crystal's structure and ground state.", "Tb is calculated as trivalent, with its 4f electrons held in the core, so their moment and levels are left out. Its PAW file is pslibrary's, regenerated with an added f projector that was set by agreement with VASP.", "The gap in r²SCAN is usually too narrow, but the 4f levels that are left out, above all Pr's and Tb's, can really lie inside a wide gap, and make the real one narrower still.", "With spin–orbit coupling a gap in r²SCAN is usually too narrow, so it needn't be nearer the real one than the gap without.", "The ground state's values with spin–orbit coupling are our DFT code's without it, plus the changes that VASP finds in r²SCAN, since our DFT code can't add it with our PAW files that hold 4f electrons in the core."], "caution": "The crystal's structure or ground state is in some doubt; see the notes after the results.", "structure": {"cell": {"a": 15.743, "b": 7.649, "c": 10.665, "beta": 99.41}, "sites": [["Tb", "4e", 0, 0.1143, 0.25], ["Tb", "8f", 0.2014, 0.3745, 0.6802], ["Si", "8f", 0.158, 0.0383, 0.0241], ["S", "8f", 0.0682, 0.1641, 0.5319], ["S", "8f", 0.1432, 0.2514, 0.1442], ["S", "8f", 0.147, 0.0982, 0.829], ["S", "8f", 0.2178, 0.4332, 0.4131], ["I", "4e", 0, 0.5199, 0.25]], "relaxed_in": "r²SCAN", "starting_structure": "a measured one from the Crystallography Open Database"}, "values": {"mean_charges_e": {"Tb": 2.0, "Si": 2.73, "S": -1.36, "I": -0.59}, "mean_basin_volumes_Å3": {"Tb": 16.6, "Si": 5.2, "S": 26.8, "I": 42.4}}, "ground_state": {"method": "r²SCAN", "program": "our DFT code", "energy_above_hull_meV_per_atom": 13, "magnetic_order_without_4f_moments": "none"}, "notes_on_the_results": {"notes": ["The remaining notes are on the crystal's structure and ground state.", "The ground state's band edges weren't searched for again with spin–orbit coupling, so its gap with that may be too wide."]}, "run_times": {"this_property": ["Our DFT code, r²SCAN single point with Bader charges (28 atoms, 72 k-points): 26 s on 16 vCPUs (AMD EPYC)."]}}